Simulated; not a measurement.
{"formula": "Ti2V4Au3C3", "space_group": "C2/c", "property": "orbital make-up of the electronic states", "method": {"name": "r²SCAN, with Löwdin's projections of the states", "program": "our DFT code", "known_error": "In our tests on 61 crystals, our DFT code and VASP agreed within 0.05 eV on a centre and 1 point on a share nine times in ten, but another choice of orbitals often changes a share by 10 to 60% of itself, and typically moves a centre by 0.1 eV, or by 0.3 for an early metal's d and 0.7 for a metal's p."}, "notes": ["Our DFT code projects the states on free atoms' orbitals, made orthogonal by Löwdin's method, and our own script averages over energy, so counts and shares are approximate.", "A shell's centre is the mean energy of the middle 80% of its filled states, over all its element's atoms, and its marks are the means around their 10% and 90% points. Its count includes its share of the bonds, so a formally empty shell has one too.", "Energies are from the Fermi level, and states are counted down to −12 eV, or −17 for Ti 3d, V 3d and C 2p. A shell may have gaps between its marks, so its centre is a mean and needn't be a level. Weight in a distant band can pull a mark far out, and the centre too.", "Densities of states are of both spins, and are converged to about 5%, except beside narrow peaks and in dips. Those at the Fermi level are averaged over about 0.1 eV, so beside a steep edge they take in its tail.", "The rest of the states lies in shells that aren't named, such as most elements' outer s, or in no orbital, as between the atoms. Most metals' empty p shells aren't projected on, so their neighbours' counts and shares take in part of that weight.", "These states are calculated without spin–orbit coupling, which would split Au 5d."], "values": {"filled_shells": {"Ti 3d": {"electrons_per_atom": 2.8, "centre_eV": -2.67, "lower_mark_eV": -7.0, "upper_mark_eV": -0.4}, "V 3d": {"electrons_per_atom": 3.9, "centre_eV": -2.49, "lower_mark_eV": -6.4, "upper_mark_eV": -0.4}, "Au 5d": {"electrons_per_atom": 9.6, "centre_eV": -4.95, "lower_mark_eV": -6.3, "upper_mark_eV": -3.1}, "C 2p": {"electrons_per_atom": 3.3, "centre_eV": -4.29, "lower_mark_eV": -6.0, "upper_mark_eV": -3.2}}, "states_at_the_fermi_level_per_eV_per_atom": 0.61, "mean_states_per_eV_per_atom_in_ranges_from_the_fermi_level": {"−1.5 to 0 eV": 0.69, "−0.3 to 0 eV": 0.43, "0 to 0.3 eV": 0.73, "0 to 1.5 eV": 0.78}, "shares_at_the_fermi_level_percent": {"V 3d": 64, "Ti 3d": 22, "Au 5d": 5, "C 2p": 2, "the rest": 8}, "states_at_the_fermi_level_per_eV_per_atom_of_its_element": {"Ti 3d": 0.79, "V 3d": 1.16, "Au 5d": 0.11, "C 2p": 0.046}}, "structure": {"cell": {"a": 8.945, "b": 5.176, "c": 13.634, "beta": 102.56}, "sites": [["Ti", "8f", 0.0509, 0.0812, 0.9091], ["V", "8f", 0.1092, 0.4121, 0.0779], ["V", "8f", 0.2265, 0.4197, 0.4221], ["Au", "4e", 0, 0.5626, 0.25], ["Au", "8f", 0.1777, 0.0953, 0.2508], ["C", "4c", 0.25, 0.25, 0], ["C", "8f", 0.0845, 0.253, 0.5]], "relaxed_in": "r²SCAN", "starting_structure": "a calculated one from the Open Quantum Materials Database"}, "ground_state": {"method": "r²SCAN", "program": "our DFT code", "energy_above_hull_meV_per_atom": 48, "magnetic_order": "none"}, "notes_on_the_results": {"notes": ["Within 1.5 eV of the Fermi level the density of states, per eV and atom and averaged over about 0.1 eV, is highest (1.12) at the upper end of that range. Within 1.5 eV of the Fermi level it is lowest (0.39) at −0.20 eV."]}, "run_times": {"this_property": ["Our DFT code, r²SCAN single point with density of states (24 atoms, 192 k-points, 1,125-point k-mesh for the density of states): 2.0 min on 16 vCPUs (Intel Xeon)."]}}